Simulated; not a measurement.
{"subject": "a clean grain boundary", "material": "Cu (fcc)", "boundary": "Σ17 (223)[1-10] symmetric tilt boundary", "method": "Plane-wave PAW DFT in our DFT code, at 0 K, without vibrations or spin–orbit coupling. The cell is a periodic bicrystal of 58 atoms, with two equivalent boundaries about 13 Å apart. r²SCAN relaxed its atoms (to 0.01 eV/Å, from a shaken start in place of the program's test for saddles) and its third vector, with the other two held at r²SCAN's bulk lattice. The boundary's energy is the bicrystal's excess over the perfect crystal, on the same k-points in the plane. The work of separation is the energy to part one boundary into two faces in the same repeat, so it has no plastic work and no larger reconstruction. The faces are as the cut leaves them, and may keep part of the boundary. r²SCAN relaxed the faces on a coarser mesh, and their energy is on the bicrystal's. The values in PBEsol and RPBE are single points on r²SCAN's structures, scaled evenly to each method's own bulk volume. The bicrystal's mesh has 144 k-points, a Gaussian smearing of 0.15 eV is extrapolated to none, and the smooth cutoff's middle is 450 eV in r²SCAN, 450 eV in PBEsol and 450 eV in RPBE. The search for lower electronic states was on for these energies.", "search": "Potentials only proposed the structures. 2,735 trials, many with annealing, varied the grains' slide and the boundary's number of atoms, in repeats of up to 2 coincidence cells. Most ran on the learned potential NEP89, and the learned potential PET-MAD ranked the best. The first two searches, which were independent, ended on the same energy. r²SCAN relaxed 5 candidates, and this is the lowest that ended soundly, or the simplest within 0.003 J/m² plus 0.7% of it. The cut is the weakest that the potential found among 45 flat and wavy ones, with the two weakest compared in r²SCAN.", "lab_check": "This sort missed its lab check, of clean boundaries in metals. The median of three of our higher-energy boundaries stood for a polycrystal. The energies were measured hot, and ours are at 0 K. Works of separation are unchecked.", "our_tests": "These are of samples from all our crystals. Of 62 boundaries searched again, about three times as long and from other seeds, 4 fell by 3 to 5% in energy and no other by over 1%. In 30, grains 1.7 times as thick changed the energy by 1.3% on average (at most 6.5%), and the excess volume by 0.03 Å (10% of its mean). Relaxing 13 again, with no symmetry and the program's own tolerances and test for saddles, left 12 within 0.5%, while one grain of the other transformed. On six, VASP's r²SCAN was within 3% of our DFT code's in the work of separation, and in the energy within 4%, or 0.003 J/m² for a twin of 0.02.", "doubts": ["Some of these results are doubtful; see the notes after them."], "geometry": {"relation": "The upper grain is the lower one turned by 180° about the boundary's normal.", "disorientation_deg": 61.9, "lower_grain's_directions": {"x": "[1-10]", "y": "[33-4]"}, "r²SCAN_lattice_constants_A": [3.576, 3.576, 3.576], "in_series": ["symmetric tilt about [1-10], at 86.6° (the tilt angle, which is 0° on (001))"]}, "boundary_energy_J_m2": {"r²SCAN": 0.703, "PBEsol": 0.722, "RPBE": 0.567}, "work_of_separation_J_m2": {"r²SCAN": 2.77, "PBEsol": 2.92, "RPBE": 1.93}, "agreement": "The methods agree on the sign of the boundary's energy, and span 22% of r²SCAN's value. The methods agree on the sign of the work of separation, and span 36% of r²SCAN's value.", "r²SCAN_form": {"about": "A bond joins atoms within 3.05 Å. An atom is disturbed if its nearest shells, of twelve or more atoms, lie, as a root mean square, over a tenth of the shortest bond from their places in either grain. A hole's radius is the distance from its middle to the nearest nucleus. Counts are for one boundary.", "excess_volume_A3_per_A2": 0.08, "repeat_in_coincidence_cells": 1, "repeat's_area_A2": 26.4, "the_boundary's_plane_is": "no mirror or glide plane", "disturbed_atoms_per_nm2": 64.5, "net_bonds_missing_per_nm2": 3.8, "bonds_cut_in_separation_per_nm2": 56.9, "shortest_distances_A": {"bicrystal": {"Cu–Cu": 2.36}, "bulk": {"Cu–Cu": 2.53}}, "roomiest_hole's_radius_A": {"bicrystal": 1.92, "bulk": 1.79}}, "r²SCAN_sites": {"about": "The 12 most disturbed of the boundary's unlike sites, and then the bulk's.", "columns": ["element", "height_over_the_boundary_A", "in_each_repeat", "bonds", "shortest_bond_A", "mean_bond_A", "voronoi_volume_A3", "bader_charge_e"], "rows": [["Cu", -0.79, 1, 12, 2.49, 2.57, 12.1, 0.03], ["Cu", -0.41, 1, 11, 2.36, 2.48, 11.1, -0.04], ["Cu", 0.48, 1, 12, 2.43, 2.51, 11.1, -0.02], ["Cu", 0.4, 1, 12, 2.44, 2.57, 11.9, 0.02], ["Cu", -2.66, 1, 12, 2.36, 2.55, 11.6, 0.0], ["Cu", 1.59, 1, 12, 2.39, 2.51, 10.9, -0.04], ["Cu", -1.52, 1, 11, 2.42, 2.49, 11.5, 0.0], ["Cu", 1.56, 1, 12, 2.47, 2.56, 11.9, 0.03], ["Cu", -3.2, 1, 11, 2.42, 2.51, 11.7, 0.0], ["Cu", 2.52, 1, 11, 2.43, 2.46, 10.9, -0.03], ["Cu", -1.98, 1, 13, 2.53, 2.61, 12.1, 0.02], ["Cu", 2.61, 1, 12, 2.45, 2.53, 11.3, -0.02], ["Cu", "bulk", null, 12, 2.53, 2.53, 11.4, 0.0]]}, "r²SCAN_other_forms": [{"repeat_in_coincidence_cells": 1, "boundary_energy_J_m2": 0.711, "excess_volume_A3_per_A2": 0.11}], "r²SCAN_structure": {"about": "The relaxed bicrystal, in Cartesian Å. One boundary lies at z = 12.65, and the other at about 0.", "cell": [[2.528, 0.0, 0.0], [0.0, 10.425, 0.0], [0.0, 0.0, 25.309]], "atoms": ["Cu 0.63 7.90 0.40", "Cu 0.63 1.72 0.48", "Cu 1.90 9.99 0.50", "Cu 0.63 4.01 1.56", "Cu 1.90 6.13 1.59", "Cu 1.90 2.11 2.52", "Cu 0.63 0.02 2.61", "Cu 1.90 8.33 2.77", "Cu 0.63 6.27 3.62", "Cu 1.90 4.15 3.91", "Cu 0.63 2.02 4.59", "Cu 1.90 10.31 4.74", "Cu 0.63 8.20 5.10", "Cu 1.90 6.03 5.70", "Cu 0.63 3.90 6.18", "Cu 1.90 1.77 6.71", "Cu 0.63 10.06 6.89", "Cu 1.90 7.92 7.30", "Cu 0.63 5.76 7.84", "Cu 1.90 3.63 8.41", "Cu 0.63 1.50 8.85", "Cu 1.90 9.78 9.04", "Cu 0.63 7.63 9.46", "Cu 1.90 5.54 9.99", "Cu 0.63 3.30 10.67", "Cu 1.90 1.12 11.00", "Cu 0.63 9.38 11.14", "Cu 0.63 6.94 11.87", "Cu 1.90 4.83 12.24", "Cu 1.90 2.53 13.05", "Cu 1.90 8.70 13.13", "Cu 0.63 0.43 13.16", "Cu 1.90 6.42 14.21", "Cu 0.63 4.30 14.25", "Cu 0.63 8.31 15.17", "Cu 1.90 10.41 15.26", "Cu 0.63 2.10 15.42", "Cu 1.90 4.16 16.28", "Cu 0.63 6.28 16.57", "Cu 1.90 8.40 17.25", "Cu 0.63 0.12 17.40", "Cu 1.90 2.22 17.75", "Cu 0.63 4.40 18.36", "Cu 1.90 6.52 18.84", "Cu 0.63 8.66 19.36", "Cu 1.90 0.37 19.55", "Cu 0.63 2.50 19.95", "Cu 1.90 4.66 20.49", "Cu 0.63 6.80 21.07", "Cu 1.90 8.93 21.51", "Cu 0.63 0.64 21.69", "Cu 1.90 2.79 22.11", "Cu 0.63 4.88 22.65", "Cu 1.90 7.12 23.33", "Cu 0.63 9.31 23.66", "Cu 1.90 1.05 23.79", "Cu 1.90 3.49 24.52", "Cu 0.63 5.60 24.90"]}, "notes_on_the_results": {"doubts": ["The grains are distorted even in their middles (an atom's neighbours lie up to 0.13 Å from their places), so the two boundaries interact. ", "Its other forms may differ from it only in their grains' thickness."]}, "run_times": ["search for the boundary's low forms, on the learned potential NEP89 (in LAMMPS) and the learned potential PET-MAD, 2 runs: 642 to 954 s each on 16 vCPUs (AMD EPYC).", "r²SCAN relaxation of the bulk, in our DFT code (1 atoms): 13 s on 16 vCPUs (AMD EPYC).", "r²SCAN relaxation of one form of the boundary, with single points of it and of the perfect crystal, in our DFT code, 5 runs (56 to 58 atoms): 167 to 290 s each on 16 vCPUs (AMD EPYC, Intel Xeon).", "r²SCAN single points of the bicrystal and the perfect crystal, in our DFT code, 2 runs (56 to 58 atoms): 539 to 837 s each on 16 vCPUs (AMD EPYC).", "search for the weakest cut, on the learned potential PET-MAD (58 atoms): 69 s on 16 vCPUs (AMD EPYC).", "r²SCAN relaxation and single point of the cleaved cell, in our DFT code, 2 runs (58 atoms): 521 to 605 s each on 16 vCPUs (AMD EPYC).", "PBEsol relaxation of the bulk, in our DFT code (1 atoms): 12 s on 16 vCPUs (AMD EPYC).", "PBEsol single points of the bicrystal and the perfect crystal, in our DFT code (29 atoms): 362 s on 16 vCPUs (AMD EPYC).", "PBEsol single point of the cleaved cell, in our DFT code (58 atoms): 202 s on 16 vCPUs (AMD EPYC).", "RPBE relaxation of the bulk, in our DFT code (1 atoms): 13 s on 16 vCPUs (AMD EPYC).", "RPBE single points of the bicrystal and the perfect crystal, in our DFT code (29 atoms): 438 s on 16 vCPUs (AMD EPYC).", "RPBE single point of the cleaved cell, in our DFT code (58 atoms): 342 s on 16 vCPUs (AMD EPYC)."]}